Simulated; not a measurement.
{"formula": "Sc6Cu2Ag", "space_group": "Immm", "property": "Bader charges", "method": {"name": "r²SCAN, with Bader's analysis of the density", "program": "our DFT code", "known_error": "In our tests on over 100 crystals, our DFT code's and VASP's mean charges of an element differed by 0.01 e in the median, and by about 0.3 e at most, in perchlorates, where our DFT code's match a calculation with all the electrons."}, "notes": ["Sites are numbered by element in the order of the structure's list, and are given only where an element's atoms differ by 0.05 e or more.", "A Bader charge is not an oxidation state: in a salt it's usually smaller, and in an alloy it also counts how the atoms share the space.", "Our own script averages the atoms' charges, and gives any maximum of the density on a bond between two like atoms of a non-metal or metalloid to those atoms.", "Electrons between the atoms, as in an electride, count as an atom's unless the density has a maximum there."], "caution": "The crystal's structure or ground state is in some doubt; see the notes after the results.", "values": {"mean_charges_e": {"Sc": 1.11, "Cu": -2.01, "Ag": -2.65}, "charges_of_unlike_sites_e": {"Sc1": 1.23, "Sc2": 0.82, "Sc3": 1.28, "Cu1": -1.91, "Cu2": -2.11, "Ag1": -2.34, "Ag2": -2.96}, "mean_basin_volumes_Å3": {"Sc": 15.8, "Cu": 26.0, "Ag": 37.6}}, "structure": {"cell": {"a": 8.872, "b": 9.025, "c": 9.203}, "sites": [["Sc", "8l", 0, 0.2148, 0.1761], ["Sc", "8m", 0.2959, 0, 0.24], ["Sc", "8n", 0.3157, 0.2789, 0], ["Cu", "4e", 0.1388, 0, 0], ["Cu", "4i", 0, 0, 0.3716], ["Ag", "2b", 0, 0.5, 0.5], ["Ag", "2d", 0.5, 0, 0.5]], "relaxed_in": "r²SCAN", "starting_structure": "a calculated one from the Alexandria database"}, "ground_state": {"method": "r²SCAN", "program": "our DFT code", "energy_above_hull_meV_per_atom": 42, "magnetic_order": "ferromagnetic", "kind_of_order_is_decided_in_this_method": false}, "notes_on_the_results": {"notes": ["The remaining notes are on the crystal's structure and ground state.", "The magnetic order is undecided, since the lowest states are too close to rank with confidence. DFT often gives a metal weak moments that the real one lacks, so this one's may not be real."]}, "run_times": {"this_property": ["Our DFT code, r²SCAN single point with Bader charges (18 atoms, 256 k-points, spin-polarised): 60 s on 16 vCPUs (AMD EPYC)."]}}